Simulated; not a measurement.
{"formula": "CaMg2Ag3", "space_group": "P4/mmm", "property": "plasma frequency and Fermi velocity", "method": {"name": "r²SCAN", "program": "The DFT code and BoltzTraP2 26.3.1", "known_error": "In our tests on 28 metals, its plasma frequencies missed the measured ones by 13% in the median and were mostly too high, most of all in the magnets Fe and FeSn, at 1.7 and 2.6 times the measured."}, "notes": ["BoltzTraP2 interpolated the bands from 1050 irreducible k-points. The sums over the Fermi surface are at 300 K, without spin–orbit coupling. The plasma frequency is Drude's, unscreened. All electrons are taken to have one mean free path λ, which isn't calculated. Correlations that make electrons heavier are left out."], "structure": {"cell": {"a": 3.44, "c": 10.309}, "sites": [["Ca", "1a", 0, 0, 0], ["Mg", "2g", 0, 0, 0.3449], ["Ag", "1d", 0.5, 0.5, 0.5], ["Ag", "2h", 0.5, 0.5, 0.2017]], "relaxed_in": "r²SCAN", "starting_structure": "a calculated one from the Alexandria database"}, "values": {"plasma_frequency_eV": 6.52, "rms_fermi_velocity_1e5_m_per_s": 9.22, "resistivity_times_mean_free_path_1e-16_ohm_m2": 11.5, "lowest_plasma_frequency_eV": 5.55, "highest_plasma_frequency_eV": 6.95, "resistivity_times_mean_free_path_along_best_axis_1e-16_ohm_m2": 10.7, "resistivity_times_mean_free_path_along_worst_axis_1e-16_ohm_m2": 13.2}, "ground_state": {"method": "r²SCAN", "program": "dft", "energy_above_hull_meV_per_atom": 33, "magnetic_order": "none"}, "notes_on_the_results": {"notes": ["The plasma frequency is 6.95 eV in the ab plane and 5.55 along c, with a root mean square of 6.52. On their own k-mesh, these sums have 0.39 states per eV and atom at the Fermi level.", "The resistivity times λ is 10.7 × 10⁻¹⁶ Ω m² in the ab plane and 13.2 along c, with a harmonic mean of 11.5."]}, "run_times": {"this_property": ["r²SCAN single point with band energies, 2 runs (6 atoms, 384 k-points): 14 s (bands at 72 k-points) and 16 s (bands at 180 k-points) on 4 vCPUs (AMD EPYC).", "r²SCAN single point with band energies, 5 runs (6 atoms, 384 k-points): from 7 s (bands at 320 k-points) to 9 s (bands at 424 k-points) on 16 vCPUs (AMD EPYC), summing to 39 s.", "BoltzTraP2, band interpolation and Boltzmann transport, 4 runs (6 atoms, 4 bands): from 13 s (424 irreducible k-points) to 16 s (1,050 irreducible k-points) on 4 vCPUs (AMD EPYC), summing to 59 s.", "Together these used 16 vCPU-minutes."]}}